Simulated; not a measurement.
{"formula": "La3AuIn3", "space_group": "C2/m", "property": "Mössbauer parameters", "of": {"nucleus": "197Au"}, "method": {"name": "r²SCAN", "program": "dft", "known_error": "Those of linear gold(I) were 11 to 38% too small, and those of square-planar gold(III) up to 1.9 mm/s off, most of all where the measured one is near zero."}, "notes": ["Spin–orbit coupling is left out, which can move the gradients at and beside Au and In. In our tests it moved some heavy elements' by next to nothing, and Bi's in Bi₂Se₃ by over half.", "The line was fitted to shifts from −1.47 to +2.45 mm/s, so one outside that range may be further off."], "values": {"sites": {"Au": {"isomer_shift_mm_per_s": null, "quadrupole_splitting_mm_per_s": 1.92, "Vzz_1e21_V_per_m2": 17.9, "asymmetry": 0.19, "Vzz_axis": "at 86° to its shortest bond (to In)"}}}, "structure": {"cell": {"a": 11.597, "b": 4.816, "c": 16.209, "beta": 112.1}, "sites": [["La", "4i", 0.0039, 0, 0.264], ["La", "4i", 0.178, 0, 0.5778], ["La", "4i", 0.3416, 0, 0.8854], ["Au", "4i", 0.3643, 0, 0.114], ["In", "4i", 0.0977, 0, 0.9611], ["In", "4i", 0.296, 0, 0.2677], ["In", "4i", 0.4638, 0, 0.5774]], "relaxed_in": "r²SCAN", "starting_structure": "a guess, made by putting other elements into a known structure and scaling its cell"}, "ground_state": {"method": "r²SCAN", "program": "dft", "energy_above_hull_meV_per_atom": 45, "magnetic_order": "none"}, "notes_on_the_results": {"notes": ["The parameters are for atoms at rest. Velocities are for the γ ray of 77.3 keV. The splitting has the sign of eQVzz, for the ground level's tabulated quadrupole moment Q of +547 mb (Stone, IAEA, INDC(NDS)-0833, 2021).", "At Au the isomer shift comes out as +3.98 mm/s.", "By Löwdin's projections in the DFT code, Au's d orbitals hold 9.58 electrons, and dxy + dx²−y² − (dxz + dyz)/2 − dz² is −0.02, with z along the axis of Vzz. These counts move charge from anions to cations, so they compare only between sites with like neighbours, and to about 0.03 electron. A positive imbalance makes Vzz more positive, but uneven p orbitals, which aren't counted, often outweigh it.", "The isomer shift is against a source in Pt, from the density at the nucleus by a straight line that is fitted to the measured shifts of 12 sites. It misses those by nearly a fifth of their range, so the shift isn't given as a value."]}, "run_times": {"this_property": ["r²SCAN single point with electric field gradients (14 atoms, 540 k-points): 44 s on 16 vCPUs (Intel Xeon).", "r²SCAN single point with electric field gradients on a coarser k-mesh as a check (14 atoms, 240 k-points): 3.1 min on 4 vCPUs (Intel Xeon).", "r²SCAN single point (14 atoms, 240 k-points): 22 s on 16 vCPUs (AMD EPYC).", "Together these used 30 vCPU-minutes."]}}